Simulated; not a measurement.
{"formula": "FeSb4O12", "space_group": "P1", "property": "altermagnetism and spin splitting", "method": {"name": "r²SCAN+U (U = 2.5 eV on Fe)", "program": "dft", "known_error": "Its classing of a given order agreed with a second analysis for all 137 antiferromagnets in our tests, so it is as sure as the calculated order and structure."}, "notes": ["These values belong to the calculated collinear order, which may well not be the real one, and another order would have others.", "In the calculated order, spins are opposed in all of the Fe–Fe pairs at 5.13 Å and in none at 5.42 Å. The real crystal's pattern can be another.", "The values leave out spin–orbit coupling.", "The remaining notes are on the crystal's structure and ground state.", "In our tests on oxides, the gap in r²SCAN with a U missed measured ones by 0.5 eV on average, and was about as often too wide as too narrow.", "r²SCAN+U can choose the wrong magnetic order, or give one to a crystal that really has none."], "structure": {"cell": {"a": 5.125, "b": 5.425, "c": 7.436, "alpha": 85.14, "beta": 89.83, "gamma": 88.48}, "sites": [["Fe", "1a", 0.0037, 0.004, 0.0031], ["Sb", "1a", 0.0041, 0.5937, 0.7847], ["Sb", "1a", 0.4927, 0.1238, 0.2956], ["Sb", "1a", 0.5003, 0.1108, 0.7778], ["Sb", "1a", 0.971, 0.5799, 0.3016], ["O", "1a", 0.1048, 0.6335, 0.0491], ["O", "1a", 0.1777, 0.9247, 0.7584], ["O", "1a", 0.1577, 0.2688, 0.3536], ["O", "1a", 0.3061, 0.782, 0.357], ["O", "1a", 0.3251, 0.4282, 0.7287], ["O", "1a", 0.3586, 0.111, 0.041], ["O", "1a", 0.627, 0.0991, 0.5374], ["O", "1a", 0.6531, 0.4361, 0.2262], ["O", "1a", 0.7174, 0.8194, 0.8676], ["O", "1a", 0.806, 0.9233, 0.2258], ["O", "1a", 0.8168, 0.2863, 0.8692], ["O", "1a", 0.8632, 0.6153, 0.5452]], "relaxed_in": "r²SCAN+U (U = 2.5 eV on Fe)", "starting_structure": "a calculated one from the Alexandria database"}, "values": {"is_altermagnet": false, "largest_spin_moment_within_a_sphere_μB": 3.92}, "ground_state": {"method": "r²SCAN+U", "program": "dft", "energy_above_hull_meV_per_atom": 114, "magnetic_order": "antiferromagnetic"}, "notes_on_the_results": {"notes": ["It isn't an altermagnet, since a translation takes one spin's atoms to the other's, which makes the two spins' bands the same at every k-point. None of the orders that were searched is one."]}}